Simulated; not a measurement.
{"formula": "Ti3GeC2", "space_group": "P6_3/mmc", "property": "the elastic constants, and the bulk, shear and Young's moduli, in a hybrid", "method": {"name": "small strains in a hybrid, starting from the crystal as relaxed in B3LYP", "program": "dft", "run_in": "B3LYP", "as_run": ["The DFT code strained the relaxed crystal in B3LYP. Its stresses are corrected for a coarse k-mesh by runs of r²SCAN. r²SCAN has next to no gap there, so that correction is rough. With unscreened exchange a metal's shear constants may be further off."], "in_general": "The crystal is strained slightly along each independent direction, in the hybrid that relaxed it and its own magnetic order. Each cell's atoms are relaxed on a coarse k-mesh, and r²SCAN's change of stress on a fine one corrects for that, except in a magnetic or correlated insulator, or where a strain nearly closes r²SCAN's gap. The moduli are Hill's means at 0 K. The DFT code relaxes the crystal and each strained cell's atoms, and gives the stresses. Our own scripts combine them and fit the constants.", "caveats": ["Those differ slightly, which adds to the error of any difference between the runs, and can by itself fail a check."]}, "caution": "Some of these results are doubtful; see the notes after them.", "structure": {"cell": {"a": 3.108, "c": 17.916}, "sites": [["Ti", "2a", 0, 0, 0], ["Ti", "4f", "1/3", "2/3", 0.1312], ["Ge", "2b", 0, 0, 0.25], ["C", "4f", "1/3", "2/3", 0.5719]], "relaxed_in": "B3LYP", "starting_structure": "a calculated one from the Materials Project"}, "values": {"bulk_modulus_in_GPa": 174, "shear_modulus_in_GPa": 124, "Young's_modulus_in_GPa": 300}, "notes_on_the_results": {"notes": ["The DFT code strained the relaxed crystal in B3LYP. Its stresses are corrected for a coarse k-mesh by runs of r²SCAN. r²SCAN has next to no gap there, so that correction is rough. With unscreened exchange a metal's shear constants may be further off.", "Elastic constants in GPa (atoms relaxed under strains of about 2%, x along a and y in the plane of a and b): C₁₁ = 352, C₁₂ = 107, C₁₃ = 83.6, C₃₃ = 321, C₄₄ = 123.", "A polycrystal, by Hill's mean: bulk modulus 174 GPa, shear modulus 124 GPa, Young's modulus 300 GPa, Poisson's ratio 0.21.", "With 162 k-points on the coarse mesh in place of 128, the bulk and shear moduli are 174 and 127 GPa, and single strains' stiffnesses move by up to 6%.", "Held at the hybrid's lattice and not its own, and with its atoms relaxed, r²SCAN gives a bulk modulus of 173 GPa and a shear modulus of 130 GPa."], "on_the_method": {"caveats": ["With 162 k-points on the coarse mesh in place of 128, the bulk and shear moduli are 174 and 127 GPa, and single strains' stiffnesses move by up to 6%."]}}, "run_times": {"this_calculation": ["r²SCAN relaxation in a fixed cell for the elastic constants, 5 runs (12 atoms, 1,444 k-points): from 13 s (3 steps) to 99 s (5 steps) on 16 vCPUs, summing to 4.0 min.", "B3LYP relaxation in a fixed cell for the elastic constants, 4 runs (12 atoms, 128 k-points): from 1.9 min (5 steps) to 15 min (6 steps) on 16 vCPUs, summing to 24 min.", "r²SCAN single point for the elastic constants, 8 runs (12 atoms): from 7 s (128 k-points) to 14 s (162 k-points) on 4 vCPUs (Intel Xeon), summing to 81 s.", "r²SCAN single point for the elastic constants, 3 runs (12 atoms, 1,444 k-points): 4 to 26 s each on 16 vCPUs, summing to 42 s.", "r²SCAN single point for the elastic constants (12 atoms, 1,444 k-points): 27 s on 4 vCPUs (Intel Xeon).", "B3LYP single point for the elastic constants, 4 runs (12 atoms, 162 k-points): 79 s to 2.9 min each on 16 vCPUs, summing to 7.3 min.", "Together these used 9.6 vCPU-hours."]}}